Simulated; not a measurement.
{"formula": "Ti2CrNiRh2Al2", "space_group": "P-4m2", "property": "magnetic moments under pressure", "method": {"name": "r²SCAN, from cells of slightly less and more volume with the shape and atoms relaxed, at 0 K", "program": "dft", "known_error": "In our tests of r²SCAN on three strongly magnetic metals, the net moment's fall with pressure was within 12% of the measured one in two of them, but three times too small in YFe₂, and in 29 crystals whose d ln m/d ln V was 1 or more, another meta-GGA found no magnetic order in half, and typically differed by a factor of two in the rest."}, "notes": ["The remaining notes are on the crystal's structure and ground state.", "r²SCAN puts the magnetic metals Cr, Fe and Co too low in energy beside many of their compounds, so one that has been made can seem unstable, most of all where that element is among its competing phases.", "r²SCAN can give a metal moments that are too large, or that the real one lacks, and can choose the wrong order."], "structure": {"cell": {"a": 4.252, "c": 6.041}, "sites": [["Ti", "2g", 0, 0.5, 0.251], ["Cr", "1a", 0, 0, 0], ["Ni", "1c", 0.5, 0.5, 0.5], ["Rh", "1b", 0.5, 0.5, 0], ["Rh", "1d", 0, 0, 0.5], ["Al", "2g", 0, 0.5, 0.7425]], "relaxed_in": "r²SCAN", "starting_structure": "a calculated one from the Open Quantum Materials Database"}, "values": {"log_moment_slope_with_log_volume": 2.36, "hydrostatic_bulk_modulus_GPa": 173}, "ground_state": {"method": "r²SCAN", "program": "dft", "energy_above_hull_meV_per_atom": 26, "magnetic_order": "ferrimagnetic"}, "notes_on_the_results": {"notes": ["With 2% less and more volume (steps of 0.02 in ln V), and the shape and atoms relaxed, in the same magnetic order, the pressure changes by +3.65 and −3.29 GPa, which is a bulk modulus of 173 GPa. Each 1% of volume changes a by 0.33% and c by 0.34%.", "The integral of the spin density's size, which is 0.53 μB per atom, changes by −4.59% when squeezed and by +4.84% when stretched, so d ln m/d ln V is 2.36. The net moment changes by −0.065 and +0.086 μB per formula unit."]}, "run_times": {"this_property": ["r²SCAN relaxation in a fixed cell, 5 runs (8 atoms, 768 k-points, spin-polarised): from 20 s (1 step) to 34 s (3 steps) on 16 vCPUs (AMD EPYC), summing to 2.4 min."]}}